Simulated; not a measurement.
{"material": "amorphous SiO₂/largely crystalline HfO₂ with an oxide layer of 75% Dy and 25% Al", "family": "dipole layers between amorphous silica and largely crystalline hafnia", "design": {"dopant": "Dy", "codopant": "Al", "share": 25}, "added_cations_1e14_per_cm2": {"Al": 1.81, "Dy": 5.44}, "method": "Learned potentials made this structure. NEP89 quenched the two films, and PET-MAD relaxed them, and then, with every mass set to 25 u, melted the middle of the stack at 5000 K, held it at 3200 K for 4.5 ps, cooled it to 1400 K in 9 ps and then to 100 K, and relaxed it. r²SCAN in our DFT code at 500 eV (PAW, Γ point, dipole correction) then relaxed it for up to 12 steps, towards 0.12 eV/Å. Atoms tagged 0 stayed where the potentials put them, and those tagged 2 moved as one body. The undoped stacks' and crystalline oxides' values were calculated beforehand in our DFT code, with the same PAW files. A threshold shift is the vacuum step of a blank, which is the same stack with a layer of HfO₂, less this stack's. The learned potential is poor for open 4f shells, so it melted Y in place of Dy, and only the DFT relaxation tells the two apart. There Dy is trivalent, with its 4f electrons held in the core, so their levels are left out of the gap.", "check_against_measurements": "This method missed its check: for six elements, differences between mean shifts were 0.32 V off, where 0.25 was allowed and predicting no change gives 0.44. That supports a large change's direction, and not its size. The other quantities are unchecked. Measured with Al alone, in other stacks: +40 mV for each 10¹⁴/cm² (Suarez-Segovia et al., IEEE Electron Device Letters), and +0.12 V for 0.56 nm of its oxide (Zheng et al., IEEE Transactions on Electron Devices, 2022). Measured with Dy alone, in other stacks: about −0.25 V from a 1 nm cap, of which an unknown share reached the interface (Van Elshocht et al., Journal of Vacuum Science and Technology B 27, 209, 2009).", "limits": "There is no silicon channel, gate metal or fixed charge, and the layer was put at the interface by hand. The potentials have no explicit long-range electrostatics. PET-MAD's energies favour large dipoles more than r²SCAN's do, so it probably exaggerates differences between layers. The slab's free faces can set its gap. The melt's height is fixed by an assumed volume for each oxide, which the added thickness mostly repeats.", "note": "This is one small glass. Its step scatters from glass to glass by 0.6 to 1.2 V, depending on the layer, so only the mean of many is a prediction. A state's shares are as our DFT code divides it among the atoms, and another division would give other shares.", "caution": "Some of these results are doubtful; see the notes after them.", "zero_of_the_shifts": "The blank only adds HfO₂ to HfO₂, which should shift nothing, yet its vacuum step lies 0.26 ± 0.05 V from that of the stack with no layer, for an unknown cause. So the zero of these shifts is unsure by about that much, and those from the blank were mostly more negative than the measured ones.", "threshold_shift_of_all_cells_V": {"mean": -0.287, "standard_error": 0.082, "cells": 128, "mean_from_the_stack_with_no_layer": -0.023}, "r2SCAN": {"vacuum_step_hafnia_less_silica_eV": -1.759, "slab_gap_eV": 3.936, "highest_filled_state_shares": {"O": 0.96, "Si": 0.0, "Hf": 0.02, "Dy": 0.01, "Al": 0.0}, "lowest_empty_state_shares": {"O": 0.39, "Si": 0.0, "Hf": 0.61, "Dy": 0.0, "Al": 0.0}, "threshold_shift_V": 0.468, "largest_force_left_eV_per_angstrom": 1.409, "dopants": {"Al": {"effective_coordination_number": 5.19, "oxygen_bond_angstrom": 1.909, "share_of_its_oxygens_on_Si": 0.1, "share_of_its_oxygens_on_Hf": 0.8}, "Dy": {"effective_coordination_number": 5.24, "oxygen_bond_angstrom": 2.244, "share_of_its_oxygens_on_Si": 0.44, "share_of_its_oxygens_on_Hf": 0.56}}, "Si_O_Si_bridges": 43, "oxygens_on_one_Si": 10, "O_O_bonds": 0}, "structure_from_the_learned_potentials": {"cell_angstrom": [10.5, 10.5, 29.0], "elements": "O Si O Si O O O Si Si Si Si O O O O O O O Si O O O O O O O O Si Si O O O Si Si Si Si O O O O O Si O Si Si O O Si O O O Si Si Si O O Si O O O O O O O O O O Si Si O O Si O O O Hf Hf O O O O Hf Hf O O Hf O O O Hf Hf O Hf O O O O O O Hf Hf Hf O Hf Hf O O O O O O O O O Hf Hf Hf O O O O Hf Hf O O O Hf O O Hf O Hf Hf O Hf O O O O Hf O O O O Dy Al Dy O Dy O O O O Al O Dy Dy O Dy O O O O O", "tags": "00011100100010000111001100100010110000110000111000011111110011111011111012211122112222122111112111222211121111111112222122222211112121212212222211111111111111111111", "positions_angstrom": [[5.39, 8.342, 5.885], [2.246, 3.444, 5.969], [2.34, 6.485, 7.953], [2.477, 8.964, 11.434], [8.895, 5.079, 10.748], [5.239, 1.618, 12.68], [1.194, 2.421, 5.252], [0.856, 8.887, 6.468], [8.884, 3.957, 9.564], [4.861, 2.137, 6.584], [2.404, 6.354, 6.324], [0.125, 1.775, 7.577], [9.831, 8.736, 10.298], [1.341, 10.381, 6.03], [5.27, 7.155, 8.201], [6.27, 3.005, 6.596], [5.158, 4.375, 8.444], [2.798, 4.131, 9.739], [1.668, 1.48, 11.321], [6.277, 8.99, 13.173], [3.773, 2.955, 5.677], [7.704, 4.504, 8.48], [0.312, 1.68, 12.118], [4.478, 4.171, 12.792], [3.962, 6.274, 5.956], [1.108, 8.76, 8.065], [2.563, 8.306, 9.981], [6.443, 4.4, 7.449], [5.823, 9.786, 6.499], [7.312, 9.922, 5.91], [6.194, 2.98, 14.816], [1.628, 7.661, 5.729], [9.771, 5.23, 12.089], [4.326, 2.766, 12.035], [0.986, 2.712, 8.557], [5.941, 8.342, 9.057], [6.418, 5.698, 6.456], [5.719, 9.681, 8.128], [2.382, 0.049, 11.351], [2.71, 2.458, 12.184], [4.353, 1.982, 8.135], [0.433, 1.247, 6.073], [5.031, 0.62, 6.026], [8.786, 10.09, 6.463], [10.05, 8.356, 11.906], [5.421, 8.407, 10.586], [3.69, 8.667, 12.495], [1.553, 7.498, 8.967], [9.752, 8.802, 6.2], [9.444, 0.815, 5.611], [1.853, 4.984, 5.634], [3.935, 5.71, 12.752], [1.91, 5.218, 10.605], [5.294, 8.219, 12.21], [1.178, 8.414, 12.266], [2.941, 5.994, 13.965], [5.99, 1.519, 14.106], [4.787, 2.759, 10.51], [0.121, 3.906, 9.204], [8.699, 10.322, 8.078], [7.565, 8.124, 9.067], [9.693, 6.835, 12.4], [9.444, 4.27, 13.357], [0.918, 6.356, 9.927], [1.608, 1.8, 9.736], [2.088, 3.343, 7.568], [0.872, 4.698, 11.806], [8.502, 9.408, 9.463], [4.162, 3.318, 9.138], [8.521, 2.55, 10.181], [7.548, 1.077, 13.835], [5.295, 6.881, 6.599], [8.562, 7.596, 15.603], [7.775, 0.694, 23.744], [7.446, 9.444, 21.931], [4.75, 6.136, 19.628], [4.645, 2.144, 19.528], [10.4, 1.989, 15.02], [10.215, 0.698, 23.693], [4.918, 9.45, 21.735], [3.107, 5.98, 11.369], [4.656, 2.621, 16.306], [1.084, 4.193, 22.22], [2.524, 4.192, 23.746], [4.965, 7.698, 23.693], [8.92, 5.944, 23.32], [0.873, 4.192, 20.088], [7.774, 4.193, 23.748], [2.197, 2.443, 21.932], [10.255, 2.452, 19.593], [9.792, 6.281, 16.32], [2.796, 3.237, 15.654], [0.297, 0.525, 16.369], [5.585, 1.604, 17.833], [2.524, 0.692, 23.746], [0.91, 7.427, 15.986], [0.806, 0.782, 20.185], [3.646, 7.88, 19.498], [7.447, 2.445, 21.933], [3.669, 5.943, 23.321], [3.67, 9.442, 23.32], [6.334, 4.195, 22.221], [0.529, 4.622, 15.735], [10.027, 5.765, 19.656], [7.449, 0.523, 18.038], [2.196, 9.444, 21.931], [3.437, 2.945, 18.139], [6.218, 7.646, 20.125], [0.627, 5.762, 17.997], [0.522, 7.686, 19.968], [3.606, 0.484, 19.601], [0.648, 2.38, 17.739], [6.12, 9.31, 18.02], [8.712, 0.131, 16.401], [7.313, 4.471, 17.967], [1.083, 0.694, 22.22], [8.92, 2.444, 23.321], [10.215, 4.199, 23.69], [10.169, 2.451, 21.736], [8.486, 6.438, 18.401], [7.775, 7.693, 23.745], [1.084, 7.694, 22.218], [8.92, 9.443, 23.32], [2.524, 7.692, 23.744], [10.168, 9.453, 21.734], [10.168, 5.952, 21.734], [4.87, 9.508, 19.625], [5.781, 4.259, 19.775], [8.836, 4.068, 19.414], [1.808, 3.997, 17.285], [2.197, 5.942, 21.931], [10.171, 9.632, 19.59], [6.334, 7.694, 22.22], [8.952, 0.959, 19.286], [6.333, 0.693, 22.219], [3.36, 5.606, 18.13], [7.447, 5.943, 21.934], [10.215, 7.699, 23.69], [5.951, 6.51, 17.968], [3.669, 2.443, 23.322], [4.919, 2.449, 21.737], [4.964, 4.198, 23.693], [4.965, 0.695, 23.692], [4.918, 5.952, 21.736], [8.456, 2.992, 15.232], [7.192, 7.826, 18.527], [2.416, 8.119, 14.626], [5.416, 4.469, 16.726], [8.67, 1.166, 11.809], [6.209, 0.67, 20.084], [7.783, 10.317, 10.531], [7.796, 2.593, 17.382], [5.049, 0.844, 15.226], [4.592, 6.062, 16.829], [1.524, 10.093, 15.275], [1.988, 7.654, 17.921], [7.949, 9.288, 14.511], [3.719, 7.478, 16.296], [1.133, 3.441, 13.947], [9.319, 9.458, 12.82], [5.26, 6.645, 12.641], [8.269, 4.878, 16.282], [0.757, 9.645, 17.943], [8.421, 9.071, 18.842]]}, "structure_after_r2SCAN": {"cell_angstrom": [10.5, 10.5, 29.0], "elements": "O Si O Si O O O Si Si Si Si O O O O O O O Si O O O O O O O O Si Si O O O Si Si Si Si O O O O O Si O Si Si O O Si O O O Si Si Si O O Si O O O O O O O O O O Si Si O O Si O O O Hf Hf O O O O Hf Hf O O Hf O O O Hf Hf O Hf O O O O O O Hf Hf Hf O Hf Hf O O O O O O O O O Hf Hf Hf O O O O Hf Hf O O O Hf O O Hf O Hf Hf O Hf O O O O Hf O O O O Dy Al Dy O Dy O O O O Al O Dy Dy O Dy O O O O O", "tags": "00011100100010000111001100100010110000110000111000011111110011111011111012211122112222122111112111222211121111111112222122222211112121212212222211111111111111111111", "positions_angstrom": [[5.39, 8.342, 5.885], [2.246, 3.444, 5.969], [2.34, 6.485, 7.953], [2.521, 8.946, 11.37], [8.901, 5.21, 10.618], [5.16, 1.506, 12.532], [1.194, 2.421, 5.252], [0.856, 8.887, 6.468], [8.889, 3.98, 9.546], [4.861, 2.137, 6.584], [2.404, 6.354, 6.324], [0.125, 1.775, 7.577], [9.824, 8.729, 10.298], [1.341, 10.381, 6.03], [5.27, 7.155, 8.201], [6.27, 3.005, 6.596], [5.158, 4.375, 8.444], [2.84, 4.239, 9.788], [1.75, 1.437, 11.235], [6.224, 8.987, 13.175], [3.773, 2.955, 5.677], [7.704, 4.504, 8.48], [0.365, 1.578, 11.982], [4.541, 4.131, 12.778], [3.962, 6.274, 5.956], [1.108, 8.76, 8.065], [2.637, 8.264, 9.939], [6.443, 4.4, 7.449], [5.823, 9.786, 6.499], [7.312, 9.922, 5.91], [6.086, 2.916, 14.587], [1.628, 7.661, 5.729], [9.717, 5.245, 11.994], [4.329, 2.751, 11.981], [0.986, 2.712, 8.557], [5.941, 8.342, 9.057], [6.418, 5.698, 6.456], [5.719, 9.681, 8.128], [2.5, 0.031, 11.272], [2.707, 2.474, 12.112], [4.353, 1.982, 8.135], [0.433, 1.247, 6.073], [5.031, 0.62, 6.026], [8.786, 10.09, 6.463], [10.049, 8.361, 11.9], [5.421, 8.453, 10.571], [3.695, 8.594, 12.455], [1.553, 7.498, 8.967], [9.752, 8.802, 6.2], [9.444, 0.815, 5.611], [1.853, 4.984, 5.634], [4.137, 5.694, 12.867], [1.952, 5.257, 10.713], [5.311, 8.204, 12.168], [1.185, 8.465, 12.19], [3.577, 6.102, 14.309], [5.891, 1.414, 13.97], [4.8, 2.789, 10.47], [0.121, 3.906, 9.204], [8.699, 10.322, 8.078], [7.563, 8.136, 9.084], [9.7, 6.833, 12.415], [9.271, 4.215, 13.143], [0.978, 6.386, 9.997], [1.724, 1.817, 9.67], [2.088, 3.343, 7.568], [0.81, 4.677, 11.78], [8.5, 9.42, 9.465], [4.144, 3.337, 9.117], [8.546, 2.62, 10.271], [7.449, 0.989, 13.733], [5.295, 6.881, 6.599], [8.073, 7.798, 16.07], [7.635, 0.75, 23.287], [7.307, 9.5, 21.474], [4.63, 6.234, 19.099], [4.414, 2.136, 19.16], [10.133, 1.933, 14.629], [10.076, 0.754, 23.236], [4.778, 9.506, 21.278], [3.009, 5.97, 11.712], [4.473, 2.702, 16.009], [0.945, 4.25, 21.763], [2.384, 4.248, 23.289], [4.825, 7.754, 23.236], [8.781, 6.0, 22.863], [0.733, 4.252, 19.596], [7.635, 4.25, 23.291], [2.058, 2.5, 21.475], [10.071, 2.496, 19.17], [9.58, 6.367, 16.052], [2.603, 3.279, 15.346], [0.211, 0.654, 16.136], [5.488, 1.81, 17.52], [2.385, 0.749, 23.289], [0.605, 7.556, 15.49], [0.66, 0.836, 19.733], [3.439, 7.885, 19.149], [7.307, 2.501, 21.476], [3.53, 5.999, 22.864], [3.53, 9.498, 22.862], [6.195, 4.251, 21.764], [0.366, 4.66, 15.407], [9.793, 5.801, 19.282], [7.291, 0.624, 17.738], [2.057, 9.5, 21.474], [3.22, 3.018, 17.841], [6.058, 7.71, 19.584], [0.358, 5.908, 17.58], [0.338, 7.729, 19.569], [3.463, 0.449, 19.102], [0.487, 2.415, 17.324], [5.982, 9.448, 17.491], [8.636, 0.22, 16.175], [7.114, 4.532, 17.656], [0.944, 0.75, 21.763], [8.781, 2.5, 22.864], [10.076, 4.255, 23.233], [10.03, 2.507, 21.279], [8.199, 6.372, 18.178], [7.636, 7.75, 23.288], [0.945, 7.75, 21.761], [8.78, 9.5, 22.863], [2.385, 7.748, 23.287], [10.029, 9.509, 21.277], [10.028, 6.008, 21.277], [4.759, 9.482, 19.129], [5.679, 4.38, 19.339], [8.67, 4.081, 19.093], [1.664, 4.131, 16.97], [2.057, 5.998, 21.474], [9.948, 9.677, 19.198], [6.194, 7.75, 21.763], [8.762, 0.997, 19.031], [6.194, 0.749, 21.762], [3.089, 5.677, 17.575], [7.308, 5.999, 21.477], [10.076, 7.755, 23.234], [5.703, 6.64, 17.387], [3.53, 2.499, 22.865], [4.78, 2.505, 21.28], [4.825, 4.254, 23.236], [4.826, 0.751, 23.235], [4.778, 6.008, 21.279], [8.29, 3.068, 14.971], [7.106, 7.896, 17.707], [2.324, 8.444, 14.493], [5.195, 4.52, 16.363], [8.708, 1.177, 11.844], [6.043, 0.672, 19.654], [7.817, 10.346, 10.541], [7.752, 2.668, 17.086], [4.898, 0.809, 15.067], [4.3, 6.188, 16.202], [1.578, 10.365, 15.045], [1.777, 7.737, 17.612], [7.862, 9.323, 14.527], [3.443, 7.841, 16.194], [0.988, 3.309, 13.74], [9.306, 9.398, 12.875], [5.395, 6.607, 12.488], [8.09, 4.996, 15.927], [0.538, 9.651, 17.553], [8.226, 9.114, 18.47]]}, "notes_on_the_results": {"known_limit": "Where our DFT code holds a lanthanide's 4f shell in the core, it uses pslibrary's PAW files with an added f projector. That projector was set by agreement with VASP, so a repeat in VASP isn't wholly independent. "}, "run_times": ["melt and quench of 2 cells with the learned potential PET-MAD, 64 runs (164 atoms): 2,226 to 5,604 s each on 4 vCPUs (AMD EPYC, Intel Xeon).", "r²SCAN relaxation in our DFT code, 128 runs (164 atoms): 126 to 999 s each on 16 vCPUs (AMD EPYC, Intel Xeon).", "HSE06 single point in our DFT code, 4 runs (164 atoms): 630 to 1,630 s each on 16 vCPUs (AMD EPYC, Intel Xeon)."]}